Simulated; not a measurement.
{"formula": "MgMo3S4", "space_group": "P-1", "property": "point defect", "of": {"defect": "Se on S's site", "site": ["S", "2i", 0.2101, 0.673, 0.2027]}, "method": {"name": "HSE06 supercell at one k-point, with the atoms held where r²SCAN left them after a search in PBEsol, and corrected for its size", "program": "VASP 6.6.1, with our DFT code for the band gap and the permittivities, and pydefect 0.10.1 for the correction"}, "notes": ["VASP then ran HSE06 on one of the defect's structures and on the perfect cell, with the atoms held. Those are the states that were stable in r²SCAN or might become so, and the hybrid hasn't tested any other charge. The valence-band top is the perfect cell's highest level, moved by r²SCAN's step from its k-point to the true top, and the gap of 1.9 eV is HSE06's by our DFT code.", "An electron that might trap itself beside it wasn't sought. Only the nearest neighbours are listed, so longer bonds may be left out.", "The remaining notes are on the crystal's structure and ground state.", "The gap in r²SCAN is typically 20 to 30% too narrow, by our tests."], "caution": "The crystal's structure or ground state is in some doubt; see the notes after the results.", "structure": {"cell": {"a": 6.691, "b": 6.627, "c": 6.571, "alpha": 98.09, "beta": 90.94, "gamma": 100.07}, "sites": [["Mg", "2i", 0.1026, 0.291, -0.0169], ["Mo", "2i", 0.2359, 0.0313, 0.4164], ["Mo", "2i", 0.3962, 0.7282, 0.5411], ["Mo", "2i", 0.4562, 0.0957, 0.7694], ["S", "2i", 0.1128, 0.8767, 0.7312], ["S", "2i", 0.2101, 0.673, 0.2027], ["S", "2i", 0.2894, 0.3616, 0.636], ["S", "2i", 0.402, 0.2061, 0.1441]], "relaxed_in": "r²SCAN", "starting_structure": "a calculated one from the Materials Project"}, "values": {"host_band_gap_eV": 1.89, "stable_charges": [0], "transition_levels": []}, "ground_state": {"method": "r²SCAN", "program": "our DFT code", "energy_above_hull_meV_per_atom": 0, "magnetic_order": "none"}, "notes_on_the_results": {"notes": ["Charges from +2 to −2 were calculated, in a supercell of 48 atoms whose images lie 9.5 Å apart. There, at one mean-value k-point, away from Γ, VASP relaxed 17 defect structures with PBEsol, and then, with r²SCAN, the best at each charge that the defect held. A relaxation stops, often at its first step in the second functional, once it is predicted to gain under 4 meV more in the first or 8 meV in the second, and that gain is counted. One that runs out of steps may have up to 50 meV left. The size correction (after Kumagai and Oba) uses a static permittivity of 15 to 26 by axis. Of three sites it is on the one that is lowest at a charge of 0, by 0.03 and 0.32 eV in PBEsol. Its other charges were started only there, and on another site its levels may differ. Of the four sites that S has, only three were calculated.", "The defect is neutral at every Fermi level, with no level found in the gap. No positive state was found to be stable in the gap. No negative state was found to be stable in the gap.", "Counting from the valence-band top, the study from r²SCAN's energies, in the same gap, has no level in the gap.", "At a charge of 0, it has 2 Mg at 2.53 to 2.75 Å and 3 Mo at 2.57 to 2.69 Å, where S had 2 Mg at 2.47 to 2.70 Å and 3 Mo at 2.47 to 2.56 Å.", "The remaining notes are on the crystal's structure and ground state.", "The crystal's relaxation moved far from the starting structure."], "on_the_method": {"known_error": "This sort of defect wasn't checked systematically, but donors' levels deeper than 0.1 eV were 0.3 eV from measured ones on average, and anion vacancies' 0.5 eV."}}, "run_times": {"this_property": ["Our DFT code, r²SCAN single point (16 atoms, 36 k-points): 9 s on 4 vCPUs (AMD EPYC).", "Our DFT code, HSE06 single point with band energies (16 atoms, 60 k-points, bands at 10 k-points): 6.1 min on 16 vCPUs (Intel Xeon).", "Our DFT code, r²SCAN single point with band energies (16 atoms, 80 k-points, bands at 4 k-points): 5 s on 16 vCPUs (AMD EPYC).", "Our DFT code, r²SCAN DFPT Γ-point phonons, permittivity and Born charges with their ground state (16 atoms, 90 k-points, further k-points of its own for the field's response): 74 s on 16 vCPUs (AMD EPYC).", "pydefect, finite-size charge corrections, 12 runs: 2 to 3 s each on 4 vCPUs (AMD EPYC), summing to 34 s.", "Its runs, timed or not, include those on the perfect crystal, and the semilocal search for the defect's structures."]}}